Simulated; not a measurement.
{"step": "CH3CNCH3* → CH3NCCH2* + H*", "face": "Ni₂Al₃(10-11)", "about": "Part of a network of reactions for the thermal atomic layer deposition of Ni2Al3 on itself. The slab was cut from the crystal at rev-vdW-DF2's lattice (a = 4.023, c = 4.895 Å), and is 8.5 Å thick, with its lowest 56% of atoms held and Al outermost. In rev-vdW-DF2 it had the lowest surface energy of 27 endings of 9 low-index faces that aren't polar, each in its smallest cell, at chemical potentials midway between those of the film's equilibria with its two neighbouring solids. In rev-vdW-DF2's tests of this slab with Cl, CO and an adatom, a finer k-mesh than the energies' moved an energy of adsorption by up to 0.01 eV (0.9%), a wider cell (where the site was the same) by 0.01 eV (0.9%), and more held layers by 0.04 eV (2.9%), where the percentages are of those energies' mean size.", "method": "Plane-wave PAW DFT in our DFT code. rev-vdW-DF2 made the structures and vibrations, from starts that learned potentials proposed, and r²SCAN+rVV10, optB88-vdW and RPBE are single points on those structures. optB88-vdW is close kin to rev-vdW-DF2, so their agreement shows little, and RPBE has no dispersion, so it binds large fragments too weakly. A star marks what is adsorbed. Each fragment is alone in its cell on a clean face, where a film that grows is crowded and rough. Energies are electronic, with no zero-point energy unless they say so. The slab is Al60Ni30, with its lowest 50 atoms held, in a cell of 1.21 nm² by 25 Å, with a dipole correction. Its k-mesh is 2×2 shifted for structures and 3×3 for energies, which are extrapolated from a Gaussian smearing of 0.2 eV. Each energy had a search for lower electronic states. rev-vdW-DF2's also tested for a magnet, and the other methods have spin only where it found one. Wavenumbers are with the slab held still, so by the reduced mass the stretch of a bond to one of its atoms is too low, by up to about half where that atom is much the lighter. Reactants and products are each at their lowest found, and apart, from runs that aren't among those timed here. Atoms count as bonded within 1.22 times the sum of their covalent radii plus 0.1 Å, and hollows of different stacking aren't told apart.", "search": "The learned potential PET-MAD began 18 scans and 40 guesses with the bonds half made, and refined the lowest, which it also tried at 24 other places. Another learned potential climbed from 32 copies of the lowest tops. DFT tried 4 of the lowest paths, and a lower one may exist. Moves between sites and conformers are taken to be faster than the step. One calculator jumped between all these structures, which is the likely cause of any warning on its trajectory's energy.", "known_errors": ["Against 15 barriers of small molecules on Ru, Rh, Ir and NiAl, derived from measurements (three are those of functionals that match molecular beams, one of them RPBE), the mean absolute error was 0.41 eV (46% of the mean size) in rev-vdW-DF2, 0.50 (55%) in r²SCAN+rVV10, 0.35 (39%) in optB88-vdW and 0.16 (18%) in RPBE. On average rev-vdW-DF2 put the 7 from the gas 0.56 eV (77%) too low, the 5 splittings on the surface 0.29 eV (31%) too low and the 3 recombinations 0.28 eV (22%) too high. In rev-vdW-DF2, 29 differences between them of over 0.2 eV (0.87 on average) were 58% off, and 86% had the right sign. So rev-vdW-DF2 missed our pass mark (0.2 eV and 25%, with differences under 50% off and 85% right in sign). RPBE met it. Trends between faces are barely tested. No measured case had a halogen, a precursor or a large ligand, or was on Mo or a silicide.", "A random 162 steps were searched again on PET-MAD alone, about three times as hard and from another seed. In rev-vdW-DF2 its top was over 0.1 eV lower (about 14% of a typical barrier) in 24, and that much higher in 11. Only 10 of the lower ones were converged saddles that lead to the products, and those were at most 0.5 eV lower.", "As a test of the program alone, VASP made r²SCAN+rVV10 single points on the same structures for 1099 steps of smaller fragments without spin. Its barriers differed from our DFT code's by a mean 0.004 eV (0.6% of their mean size), and by at most 0.03."], "outcome": "The top is a saddle that was converged on DFT's forces, with a negative curvature along its mode. DFT relaxations from its two sides gave the structures before and after it. Those could stop at 0.05 eV/Å, so either may be a shelf and no true minimum.", "top_above_the_reactants_eV": {"rev-vdW-DF2": 1.15, "r²SCAN+rVV10": 1.17, "optB88-vdW": 1.18, "RPBE": 1.23, "range": "0.08 eV, 7% of their mean size (0.03 eV without RPBE)"}, "reaction_energy_eV": {"rev-vdW-DF2": -0.15, "r²SCAN+rVV10": -0.12, "optB88-vdW": -0.19, "RPBE": -0.31, "range": "0.19 eV, 99% of their mean size (0.07 eV without RPBE)", "signs": "agree"}, "rates": {"about": "By transition-state theory, at kT/h over the highest in free energy of the top and the two sides, with no tunnelling, diffusion or count of equivalent paths. Where two fragments meet, a constant is per site, and is to be multiplied by both coverages. The adsorbate's atoms vibrate harmonically on a rigid slab, with imaginary modes and those under 50 cm⁻¹ raised to that, which understates the entropy of what is loosely bound.", "°C": [200, 300, 400], "forward": {"rev-vdW-DF2_zero_point_change_to_the_top_eV": -0.17, "rev-vdW-DF2_prefactor_over_the_top_at_300_°C_per_s": "6.2e+12", "log10_rate_constant_per_s": {"rev-vdW-DF2": [2.2, 4.1, 5.5], "r²SCAN+rVV10": [2.0, 3.9, 5.3], "optB88-vdW": [1.9, 3.9, 5.2], "RPBE": [1.4, 3.4, 4.9], "range": [0.8, 0.7, 0.6], "range_without_RPBE": [0.3, 0.2, 0.3]}}, "backward": {"rev-vdW-DF2_zero_point_change_to_the_top_eV": -0.04, "rev-vdW-DF2_prefactor_over_the_top_at_300_°C_per_s": "4.7e+12", "log10_rate_constant_per_s": {"rev-vdW-DF2": [-0.9, 1.5, 3.2], "r²SCAN+rVV10": [-0.7, 1.6, 3.3], "optB88-vdW": [-1.6, 0.9, 2.7], "RPBE": [-3.4, -0.6, 1.4], "range": [2.7, 2.2, 1.9], "range_without_RPBE": [0.9, 0.7, 0.6]}}}, "in_rev-vdW-DF2": {"apart": {"CH3CNCH3*": "C to 2 Al; N to 2 Al", "CH3NCCH2*": "C to 1 Al (×2); N to 1 Al", "H*": "H to 1 Al"}, "along_the_path": {"before": {"eV_against_the_top_on_the_structures_mesh": -1.11, "parting_C1–H3_Å": 1.1, "bonded": "C to 2 Al; N to 2 Al"}, "top": {"eV_against_the_top_on_the_structures_mesh": 0.0, "parting_C1–H3_Å": 1.7, "bonded": "C to 1 Al; H to 1 Al; C to 2 Al; N to 2 Al"}, "after": {"eV_against_the_top_on_the_structures_mesh": -0.83, "parting_C1–H3_Å": 3.49, "bonded": "C to 1 Al; H to 1 Al; C to 2 Al; N to 2 Al"}}, "at_the_top": {"bonds_to_the_slab_Å": {"C1–Al(s)": [2.25], "H3–Al(s)": [1.79], "C5–Al(s)": [2.02, 2.15], "N6–Al(s)": [1.96, 2.01]}, "own_bonds_Å": {"C1–C5": 1.43, "C5–N6": 1.48, "N6–C7": 1.48}, "bader_charge_e": -2.48, "bader_charges_e": {"C1": -0.19, "C5": -0.71, "N6": -1.52, "C7": 0.3}, "work_function_eV": {"clean": 3.87, "with_it": 3.48}, "largest_move_of_a_slab_atom_Å": 0.35, "wavenumbers_cm-1": "894i 125 169 190 228 264 308 352 375 488 532 601 806 917 1005 1010 1098 1102 1138 1205 1314 1385 1400 1430 1451 2901 2970 2984 3013 3086", "structure_Å": "C1 0.00 0.00 2.24; H2 1.07 0.04 2.43; H3 -0.11 1.58 1.62; H4 -0.61 0.33 3.08; C5 -0.47 -1.00 1.33; N6 -1.91 -1.34 1.34; C7 -2.52 -1.53 2.68; H8 -2.58 -0.59 3.24; H9 -1.94 -2.26 3.26; H10 -3.55 -1.90 2.55; Al(s) 0.02 0.68 0.09; Al(s) 0.68 -2.08 0.06; Al(s) -2.80 -0.11 0.01; Al(s) -2.10 -2.77 0.01"}}, "run_times": ["a search for a fragment's poses with the learned potential PET-MAD (100 atoms): 491 s on 16 vCPUs (AMD EPYC).", "a search for a step's saddles with the learned potential PET-MAD (100 atoms): 850 s on 16 vCPUs (AMD EPYC).", "rev-vdW-DF2 search for a saddle and its ends in our DFT code, with the learned potential PET-MAD choosing the steps, 2 runs (100 atoms): 630 to 1,183 s each on 16 vCPUs (AMD EPYC).", "rev-vdW-DF2 relaxation of a slab in our DFT code (90 atoms): 31 s on 16 vCPUs (AMD EPYC).", "rev-vdW-DF2 single point on a slab in our DFT code, with a search for lower electronic states, 3 runs (90 to 100 atoms): 43 to 650 s each on 16 vCPUs (AMD EPYC, Intel Xeon).", "r²SCAN+rVV10 single point on a slab in our DFT code, with a search for lower electronic states, 2 runs (90 to 100 atoms): 135 to 345 s each on 16 vCPUs (AMD EPYC, Intel Xeon).", "optB88-vdW single point on a slab in our DFT code, with a search for lower electronic states, 2 runs (90 to 100 atoms): 32 to 56 s each on 16 vCPUs (AMD EPYC).", "RPBE single point on a slab in our DFT code, with a search for lower electronic states, 2 runs (90 to 100 atoms): 36 to 42 s each on 16 vCPUs (AMD EPYC).", "searches for saddles and their ends with a learned potential, and not DFT (100 atoms): 23 s on one shared H100.", "rev-vdW-DF2 force constants of an adsorbate by finite differences in our DFT code, 2 runs (100 atoms): 439 to 868 s each on 16 vCPUs (AMD EPYC, Intel Xeon)."]}